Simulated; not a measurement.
{"fragment": "MoH2(EtCp)2", "formula": "MoC14H20", "covered_by": "NH*, 16 in the cell, or 9.1 a nm²", "abbreviations": {"EtCp": "ethylcyclopentadienyl, C7H9"}, "face": "Mo(110)", "about": "Part of a network of reactions for the thermal atomic layer deposition of Mo on itself. The slab was cut from the crystal at rev-vdW-DF2's lattice (a = 3.149 Å), and is 6.7 Å thick, with its lowest 50% of atoms held. In rev-vdW-DF2's tests of this slab with Cl, CO and an adatom, a finer k-mesh than the energies' moved an energy of adsorption by up to 0.03 eV (1.5%), a wider cell (where the site was the same) by 0.02 eV (0.8%), and more held layers by 0.02 eV (0.9%), where the percentages are of those energies' mean size. ", "method": "Plane-wave PAW DFT in our DFT code. rev-vdW-DF2 made the structures and vibrations, from starts that learned potentials proposed, and r²SCAN+rVV10, optB88-vdW and RPBE are single points on those structures. optB88-vdW is close kin to rev-vdW-DF2, so their agreement shows little. RPBE has no dispersion, so it binds large fragments too weakly, to the slab and to each other. A star marks what is adsorbed. Energies are electronic, with no zero-point energy unless they say so. PET-MAD ran with D3 dispersion. The slab is Mo100, with its lowest 50 atoms held, in a cell of 1.75 nm² by 27.5 Å, with a dipole correction. Its k-mesh is 2×2 shifted for structures and 3×3 for energies, which are extrapolated from a Gaussian smearing of 0.2 eV. Each energy had a search for lower electronic states. rev-vdW-DF2's also tested for a magnet, and the other methods have spin only where it found one. In a bond or a structure the slab's atoms are marked (s) and the layer's (l), and z is from the slab's highest atom under the layer alone. Atoms count as bonded within 1.22 times the sum of their covalent radii plus 0.1 Å, and hollows of different stacking aren't told apart. Wavenumbers are with the slab held still, so by the reduced mass the stretch of a bond to one of its atoms is too low, by up to about half where that atom is much the lighter. The layer is held still too, so the stretch of a heavy atom's bond to one of its light atoms can be several times too low. The layer's copies are spectators, and whatever the equation names is added to them. Every structure has that same count, which stay whole on the slab but are arranged anew, and its energy is taken against the layer alone, as its own search arranged it, which needn't be the lowest way. What is added can squeeze the spectators into the rest of a small cell, which can cost more than on a wide face at this coverage. Only a metal atom that is added, bare or in a complex, may bond to spectators, and not if one of its ligands is their like. Any other bond to one counts as another species, and so as another step. Whether such a layer would form, or last at a process's temperature, isn't tested here.", "the_layer_alone_in_rev-vdW-DF2": {"copies_by_their_bonds": {"N to 3 Mo": 11, "N to 4 Mo": 5}}, "known_errors": ["Against 9 binding energies of H, O and small molecules on Ru, Rh and Ir, derived from measurements, the mean absolute error was 0.33 eV (29% of the mean size) in rev-vdW-DF2, 0.49 (43%) in r²SCAN+rVV10, 0.33 (29%) in optB88-vdW and 0.29 (25%) in RPBE. In rev-vdW-DF2, all of them were too strong. RPBE's error is mostly that of NH₃ and two alkanes, which it binds too weakly or not at all. In rev-vdW-DF2, 7 differences between them of over 0.2 eV (0.61 on average) were 25% off, and 100% had the right sign. So rev-vdW-DF2 missed our pass mark (0.2 eV and 25%, with differences under 50% off and 85% right in sign). Trends between faces are barely tested. No measured case had a halogen, a precursor or a large ligand, or was on Mo or a compound.", "In all 26 whole reactions that were checked against tabulated enthalpies (of metal halides, carbonyls and RuO₄), all four methods put the way from the gaseous precursor to the film too far uphill, by a mean 1.6 to 1.9 eV a molecule (47% to 57% of the mean size). Their spread doesn't show this error, and how it's shared among the steps is unknown.", "That check is of clean faces. Among spectators only two values were checked, water's binding among O on Ru and CO's barrier to burning among O on Rh (with 0.44 of a layer, against the measured 0.5), and the mean absolute error was 0.18 eV (20% of the mean size) in rev-vdW-DF2, 0.33 (37%) in r²SCAN+rVV10, 0.18 (21%) in optB88-vdW and 0.27 (30%) in RPBE. These are too few for a pass.", "A lower arrangement may exist. A fragment that is no step's reactant has seldom had such a start.", "Of 161 random states and tops on covered faces, a search twice as long from another seed found one lower by over 0.1 eV for 29 (18%), by 1.12 eV at most, and only a higher one for 25. It found one for 1 of the 2 that had none.", "In 14 random cases with no spin in the narrower cells, VASP's r²SCAN+rVV10 gave the saddles' heights over their two ends within 0.008 eV of this program's on average (1.0% of their mean size), and 0.04 eV at worst."], "search": "The learned potential PET-MAD relaxed 56 starts, and then 32 changes to the lowest. The starts brought the free molecule down onto the layer or into a hole in it, or took its poses from the clean face, so a lower form may lie behind a barrier. Another learned potential relaxed the lowest again. DFT relaxed 5 of the proposed structures. The given state is from one that was taken from the path of a step.", "reaction": "MoH2(EtCp)2(g) → MoH2(EtCp)2*", "its_energy_eV": {"covered": {"rev-vdW-DF2": -2.41, "r²SCAN+rVV10": -2.82, "optB88-vdW": -2.29, "signs": "differ, but only by RPBE's"}, "clean": {"rev-vdW-DF2": -4.77, "r²SCAN+rVV10": -5.22, "optB88-vdW": -4.59, "RPBE": -2.17}}, "rise_from_the_clean_face_eV": {"rev-vdW-DF2": 2.36, "r²SCAN+rVV10": 2.4, "optB88-vdW": 2.3, "RPBE": 3.12, "range": "0.82 eV, 32% of their mean size (0.10 eV without RPBE)", "signs": "agree"}, "entrance": "PET-MAD pressed the molecule through the layer onto the slab and lifted it off in several ways, and DFT relaxed only the highest point of the lowest one or two, with the height of its centre held and springs that keep its bonds from stretching far, which can raise it. A point whose layer then moved by over 0.8 Å is passed over, so the easiest way in may be lower. It lay 3.6 Å from the slab, and at -0.33 eV against the free molecule in rev-vdW-DF2. So no clear barrier over the gas was seen, but the potential may hide one further in.", "in_rev-vdW-DF2": {"bonded": "Mo to 4 Mo; C to 1 Mo (×3); C to 3 Mo; H to 1 Mo; H to 2 Mo", "bonded_on_the_clean_face": "Mo to 4 Mo; C to 1 Mo (×3); C to 3 Mo; C to 2 Mo (×2); H to 1 Mo (×2)", "bonds_to_the_slab_Å": {"Mo1–Mo(s)": [2.62, 3.0, 3.02, 3.44], "C10–Mo(s)": [2.35], "C12–Mo(s)": [2.22], "C14–Mo(s)": [2.41, 2.62, 2.69], "C16–Mo(s)": [2.29], "H34–Mo(s)": [1.96], "H35–Mo(s)": [2.02, 2.11]}, "own_bonds_Å": {"C2–C6": 1.52, "C6–C9": 1.51, "C9–C10": 1.45, "Mo1–C12": 2.34, "C10–C12": 1.5, "Mo1–H13": 1.9, "C12–H13": 1.16, "C12–C14": 1.48, "C9–C16": 1.42, "C14–C16": 1.48, "C18–C22": 1.53, "Mo1–C25": 2.27, "C22–C25": 1.5, "Mo1–C26": 2.31, "C25–C26": 1.44, "Mo1–C28": 2.39, "C26–C28": 1.43, "Mo1–C30": 2.37, "C28–C30": 1.42, "Mo1–C32": 2.31, "C25–C32": 1.44, "C30–C32": 1.43, "Mo1–H34": 1.75, "Mo1–H35": 1.87}, "bader_charge_e": -1.35, "bader_charges_e": {"Mo1": 0.89, "C2": 0.01, "C6": 0.06, "C9": -0.09, "C10": -0.18, "C12": -0.31, "C14": -0.28, "C16": -0.2, "C18": 0.03, "C22": 0.08, "C25": -0.14, "C26": -0.16, "C28": -0.13, "C30": -0.13, "C32": -0.15}, "work_function_eV": {"the_layer_alone": 3.08, "with_it": 2.9}, "wavenumbers_cm-1": "31 43 68 72 82 92 103 113 131 144 158 185 188 204 209 241 257 268 298 301 327 357 361 427 442 494 519 562 579 589 612 642 684 717 738 747 752 760 765 781 799 812 819 847 857 879 884 894 922 925 950 970 998 1005 1029 1034 1040 1044 1048 1050 1113 1127 1181 1196 1209 1214 1246 1247 1260 1294 1318 1333 1344 1350 1354 1359 1374 1386 1388 1419 1427 1437 1442 1443 1446 1458 1735 2355 2877 2921 2923 2938 2941 2953 2988 2991 2996 3004 3008 3024 3086 3100 3110 3117 3130", "to_the_nearest_spectators_Å": ["H8–H(l) 1.90", "H11–H(l) 2.04", "H23–H(l) 2.17"], "structure_Å": "Mo1 0.00 0.00 2.14; C2 2.06 -6.67 3.50; H3 1.76 -7.44 4.23; H4 2.96 -6.18 3.88; H5 2.31 -7.18 2.55; C6 0.92 -5.68 3.28; H7 0.59 -5.28 4.26; H8 0.04 -6.22 2.90; C9 1.20 -4.47 2.44; C10 0.20 -3.44 2.23; H11 -0.70 -3.46 2.86; C12 0.94 -2.14 2.05; H13 0.86 -1.46 2.99; C14 2.36 -2.51 1.86; H15 3.13 -1.83 2.26; C16 2.49 -3.95 2.16; H17 3.42 -4.40 2.53; C18 2.61 1.66 5.73; H19 2.43 2.72 5.50; H20 1.95 1.38 6.56; H21 3.65 1.54 6.06; C22 2.32 0.80 4.49; H23 3.01 1.08 3.67; H24 2.53 -0.26 4.72; C25 0.91 0.93 4.01; C26 0.37 2.01 3.21; H27 0.95 2.80 2.73; C28 -1.06 1.89 3.17; H29 -1.74 2.57 2.66; C30 -1.42 0.72 3.90; H31 -2.43 0.34 4.05; C32 -0.23 0.14 4.43; H33 -0.18 -0.75 5.06; H34 -1.30 -1.14 1.89; H35 1.57 0.27 1.16; Mo(s) -1.56 -1.38 -0.04; Mo(s) -2.36 1.19 -0.06; Mo(s) 1.25 -1.59 -0.07; Mo(s) 0.35 1.10 -0.21; Mo(s) -0.57 -3.93 0.07; Mo(s) 2.24 -4.24 -0.10; Mo(s) 4.00 -1.59 -0.07; Mo(s) 3.11 1.00 -0.08; H(l) -1.54 -5.68 1.99; H(l) -2.48 -3.04 1.97; H(l) 3.51 2.60 2.21"}, "doubts": ["Some of these results are doubtful; see the notes after them."], "notes_on_the_results": {"doubts": ["MoH2(EtCp)2* has a ring that lies on the surface, and holds its Mo by only one carbon, so it's well on the way to splitting.", "MoH2(EtCp)2* on the clean face has a ring that lies on the slab, and holds its Mo by only one carbon, so it's well on the way to splitting.", "On PET-MAD 36 of 112 starts of MoH2(EtCp)2* on the clean face broke up, so it may split as it lands. Its state is only the lowest that stayed whole."]}, "run_times": ["a search for a fragment's layers with the learned potential PET-MAD (158 atoms): 1,638 s on 16 vCPUs (AMD EPYC).", "anneals by molecular dynamics, and relaxations with a learned potential, and not DFT (132 atoms): 91 s on one shared H100.", "relaxations with a learned potential, and not DFT, 2 runs (132 to 167 atoms): 2 s each on one shared H100.", "rev-vdW-DF2 relaxation of a slab in our DFT code, 10 runs (132 to 167 atoms): 108 to 3,659 s each on 16 vCPUs (AMD EPYC, Intel Xeon).", "rev-vdW-DF2 single point on a slab in our DFT code, with a search for lower electronic states, 3 runs (132 atoms): 95 to 400 s each on 16 vCPUs (AMD EPYC).", "a search for a fragment's poses with the learned potential PET-MAD (135 atoms): 2,221 s on 16 vCPUs (Intel Xeon).", "a search for a fragment's poses among spectators with the learned potential PET-MAD (167 atoms): 1,945 s on 16 vCPUs (AMD EPYC).", "a run of our DFT code that needed more memory, 4 runs (132 to 167 atoms): 246 to 400 s each on 16 vCPUs (AMD EPYC).", "rev-vdW-DF2 single point on a slab in our DFT code, with a search for lower electronic states, 4 runs (132 to 167 atoms): 439 to 811 s each on 32 vCPUs (AMD EPYC, Intel Xeon).", "r²SCAN+rVV10 single point on a slab in our DFT code, with a search for lower electronic states, 4 runs (132 to 167 atoms): 501 to 656 s each on 16 vCPUs (AMD EPYC, Intel Xeon).", "optB88-vdW single point on a slab in our DFT code, with a search for lower electronic states, 4 runs (132 to 167 atoms): 196 to 236 s each on 16 vCPUs (AMD EPYC, Intel Xeon).", "RPBE single point on a slab in our DFT code, with a search for lower electronic states, 4 runs (132 to 167 atoms): 127 to 355 s each on 16 vCPUs (AMD EPYC, Intel Xeon).", "rev-vdW-DF2 force constants of an adsorbate by finite differences in our DFT code, 6 runs (167 atoms): 1,594 to 2,784 s each on 16 vCPUs (AMD EPYC, Intel Xeon).", "rev-vdW-DF2 relaxation with a molecule's height held in our DFT code, with the learned potential PET-MAD choosing the steps, 2 runs (167 atoms): 504 to 615 s each on 16 vCPUs (AMD EPYC)."]}